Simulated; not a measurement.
{"formula": "ScTaSi2O8", "space_group": "I-4m2", "property": "large polarons", "method": {"name": "r²SCAN, by Fröhlich's model and Feynman's solution of it, from the band masses, the Born charges and the vibrations at Γ", "program": "dft", "known_error": "In our tests on six simple semiconductors and halides, the electrons' coupling lay within 20% of the value that follows from measurements in five (listed by Devreese, arXiv:cond-mat/0004497) and was half of it in CuCl (whose measured phonon we took from memory), and holes, edges of d or f bands and compounds of Pb, Bi or Po weren't tested."}, "notes": ["Spin–orbit coupling is left out. Where an edge is made of the levels of Ta, other than s levels, it can change that carrier's mass severalfold, and the other values change with the mass.", "Masses are in electron masses, at the polar phonons' energy from each band edge, and α is the Fröhlich coupling. The model leaves out short-range forces, which can trap a carrier whatever its α.", "Here k is in the reciprocal vectors of the cell that is given.", "The remaining notes are on the crystal's structure and ground state.", "In a wide-gap oxide of Ti, V, Nb, Ta, Mo or W, the gap in r²SCAN is typically 0 to 15% below the measured edge of absorption, by our tests."], "values": {"electron_frohlich_coupling": 3.58, "electron_polaron_binding_meV": 310, "electron_polaron_mass_m_e": 6.5, "hole_frohlich_coupling": 3.83, "hole_polaron_binding_meV": 333, "hole_polaron_mass_m_e": 7.8, "mean_longitudinal_polar_phonon_meV": 82}, "structure": {"cell": {"a": 6.485, "c": 5.909}, "sites": [["Sc", "2a", 0, 0, 0], ["Ta", "2c", 0, 0.5, 0.25], ["Si", "2b", 0, 0, 0.5], ["Si", "2d", 0, 0.5, 0.75], ["O", "8i", 0.1928, 0, 0.6751], ["O", "8i", 0.3187, 0, 0.0613]], "relaxed_in": "r²SCAN", "starting_structure": "a calculated one from the Alexandria database"}, "ground_state": {"method": "r²SCAN", "program": "dft", "energy_above_hull_meV_per_atom": 35, "magnetic_order": "none"}, "notes_on_the_results": {"notes": ["ε∞ is 4.05 and ε₀ is 13.2, and 1/ε∞ − 1/ε₀, as a mean over directions, is 0.171. The longitudinal polar modes that screen most lie between 53 and 136 meV.", "Electrons, at the zone-boundary point k = (0.5, 0.5, 0): the conductivity mass is 2.4, and α uses ⟨√m⟩² = 2.5. Summed over the polar modes, α is 3.58, and with a mean phonon of 82 meV the length √(ħ/2mω) is 4.3 Å. The polaron is bound by 310 meV, and its mass is 6.5. With the band's anisotropy, the coupling adds to the polaron's mass, to first order, as α = 4.60 would in a round band. By direction and band, the masses run from about 0.91 to 7.4 or more, so one mass stands for them only roughly. So heavy a carrier, with so short a length, may really be a small polaron, which this model doesn't describe. The band is no ellipsoid, and by a rough estimate its warping could change the polaron's mass by a tenth to a fifth.", "Holes, at Γ: the conductivity mass is 2.7, and α uses ⟨√m⟩² = 2.9. Summed over the polar modes, α is 3.83, and with a mean phonon of 82 meV the length √(ħ/2mω) is 4.0 Å. The polaron is bound by 333 meV, and its mass is 7.8. With the band's anisotropy, the coupling adds to the polaron's mass, to first order, as α = 4.57 would in a round band. By direction and band, the masses run from about 1.6 to 7.1 or more, so one mass stands for them only roughly. So heavy a carrier, with so short a length, may really be a small polaron, which this model doesn't describe.", "Each band within 0.12 eV of an edge is calculated out to 0.4 Å⁻¹ from it, and interpolated smoothly between the calculated directions. The conductivity mass is from the carriers' mean squared speed in those bands, by Boltzmann's weights. Their kT is set to two fifths of the phonons' energy, so that a parabolic band's current would be carried at that energy.", "For the coupling and the range of masses, a band is taken as a parabola in each direction, which understates α and the polaron's mass where it flattens further out. Where it doesn't reach the phonons' energy, the parabola is fitted where it comes nearest to that, and is rough. In the coupling, a split-off band counts by its Boltzmann factor at 300 K, or is left out if it's over 0.04 eV away and flat in some direction. A polaron's mass is the conductivity mass times the factor that Feynman's whole solution gives for the ellipsoid that best fits its band."]}, "run_times": {"this_property": ["r²SCAN DFPT Γ-point phonons, permittivity and Born charges with their ground state (12 atoms, 72 k-points, further k-points of its own for the field's response): 15 s on 16 vCPUs (AMD EPYC).", "r²SCAN single point with band energies, 5 runs (12 atoms, 72 k-points): from 6 s (bands at 10 k-points) to 21 s (bands at 49 k-points) on 4 vCPUs (Intel Xeon), summing to 63 s.", "r²SCAN single point with band energies (12 atoms, 72 k-points, bands at 169 k-points): 31 s on 4 vCPUs (Intel Xeon).", "Together these used 10 vCPU-minutes."]}}